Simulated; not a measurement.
{"formula": "Sc4PdAgZn2", "space_group": "R-3m", "property": "surface energy and work function", "of": {"face": "(1 0 -1 1)", "termination": "half a plane of Ag, with Sc at 0.52 Å beneath it as cut"}, "method": {"name": "r²SCAN on a slab", "program": "dft", "known_error": "In our r²SCAN tests, work functions were 0.2 eV too low on average and up to 0.7 (37 faces of 16 crystals), and five elements' mean surface energies within 21% of measurement; compounds' are untested."}, "notes": ["The surface stress is rough: in our test on one face of a metal, it went from 0.8 to 1.9 N/m with the mesh and the thickness.", "The cut leaves half of one plane on each side, and a face that ends in a whole plane can have very different values.", "The cut breaks 16.2 Sc–Zn (2.86 to 2.94 Å), 13.5 Sc–Sc (3.28 to 3.43 Å), 10.8 Sc–Ag (2.92 to 2.95 Å), 8.1 Ag–Zn (3.32 Å), 5.4 Pd–Zn (3.37 Å) and 5.4 Sc–Pd (2.88 Å) bonds per nm², for the two new faces together.", "The slab is bare and stoichiometric. A learned potential (PET-OMat) chose its cut and starting positions, from which r²SCAN relaxed it. A reconstruction may have been missed, and no other thickness was tried."], "values": {"surface_energy_J_per_m2": 1.53, "work_function_eV": 3.51, "tensile_surface_stress_averaged_over_directions_N_per_m": 1.4, "outer_atoms_move_out_from_slab_middle_A": {"Ag": -0.22}}, "structure": {"cell": {"a": 4.735, "c": 23.153}, "sites": [["Sc", "6c", 0, 0, 0.1219], ["Sc", "6c", 0, 0, 0.3724], ["Pd", "3a", 0, 0, 0], ["Ag", "3b", 0, 0, 0.5], ["Zn", "6c", 0, 0, 0.2478]], "relaxed_in": "r²SCAN", "starting_structure": "a calculated one from the Alexandria database", "slab": {"atoms": 48, "thickness_A": 12.1, "surface_cell": {"a": 8.19, "b": 9.47, "gamma": 73.2}}}, "ground_state": {"method": "r²SCAN", "program": "dft", "energy_above_hull_meV_per_atom": 14, "magnetic_order": "none"}, "notes_on_the_results": {"notes": ["Another cut of this face gives 1.55 J/m², as the mean of its two sides."]}, "run_times": {"this_property": ["The learned potential PET-OMat, first guess at the structure, which DFT may not use (8 atoms): 10 s on 4 vCPUs (Intel Xeon).", "The learned potential PET-OMat, screening and relaxations of candidate slabs, 3 runs (at most 112 atoms): from 33 s (1 face) to 4.0 min (15 faces) on 16 vCPUs, summing to 5.6 min.", "r²SCAN relaxation in a fixed cell, 5 runs (cell with vacuum): from 16 s (16 atoms, 64 k-points, 4 steps) to 1.7 min (24 atoms, 64 k-points, 5 steps) on 16 vCPUs (AMD EPYC), summing to 4.2 min.", "r²SCAN single point, 9 runs: from 11 s (8 atoms, 1,372 k-points) to 2.8 min (48 atoms, 42 k-points, cell with vacuum) on 16 vCPUs, summing to 9.8 min.", "r²SCAN single point (8 atoms, 1,296 k-points): 1.9 min on 4 vCPUs (Intel Xeon).", "Together these used 5.4 vCPU-hours.", "These runs were for 5 cuts of its faces together."]}}